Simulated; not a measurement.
{"formula": "K6Sn3As5", "space_group": "Pmmn", "property": "Bader charges", "method": {"name": "r²SCAN+rVV10, with Bader's analysis of the density", "program": "our DFT code", "known_error": "In our tests on over 100 crystals, our DFT code's and VASP's mean charges of an element differed by 0.01 e in the median, and by about 0.3 e at most, in perchlorates, where our DFT code's match a calculation with all the electrons."}, "notes": ["Sites are numbered by element in the order of the structure's list, and are given only where an element's atoms differ by 0.05 e or more.", "A Bader charge is not an oxidation state: in a salt it's usually smaller, and in an alloy it also counts how the atoms share the space.", "Our own script averages the atoms' charges, and gives any maximum of the density on a bond between two like atoms of a non-metal or metalloid to those atoms.", "The values leave out spin–orbit coupling."], "caution": "The crystal's structure or ground state is in some doubt; see the notes after the results.", "values": {"mean_charges_e": {"K": 0.76, "Sn": 0.44, "As": -1.17}, "charges_of_unlike_sites_e": {"Sn1": 0.14, "Sn2": 0.5, "Sn3": 0.69, "As1": -1.21, "As2": -1.2, "As3": -1.21, "As4": -1.26, "As5": -1.09}, "mean_basin_volumes_Å3": {"K": 22.8, "Sn": 30.4, "As": 40.1}}, "structure": {"origin_choice": 2, "cell": {"a": 10.699, "b": 14.723, "c": 10.873}, "sites": [["K", "2a", 0.25, 0.25, 0.0985], ["K", "2b", 0.25, 0.75, 0.5847], ["K", "4e", 0.25, 0.0306, 0.5867], ["K", "8g", 0.0432, 0.1014, 0.8944], ["K", "8g", 0.0478, 0.1014, 0.2984], ["Sn", "4e", 0.25, 0.6228, 0.8799], ["Sn", "4e", 0.25, 0.6475, 0.2658], ["Sn", "4f", 0.0805, 0.25, 0.6034], ["As", "2a", 0.25, 0.25, 0.4236], ["As", "2a", 0.25, 0.25, 0.7831], ["As", "4e", 0.25, 0.5207, 0.0901], ["As", "4f", 0.5686, 0.25, 0.0986], ["As", "8g", 0.0581, 0.6054, 0.4086]], "relaxed_in": "r²SCAN+rVV10", "starting_structure": "a measured one from the Crystallography Open Database"}, "ground_state": {"method": "r²SCAN+rVV10", "program": "our DFT code", "energy_above_hull_meV_per_atom": 0, "magnetic_order": "none"}, "notes_on_the_results": {"notes": ["The remaining notes are on the crystal's structure and ground state.", "At its size, the gap in r²SCAN+rVV10 is typically 20 to 40% too narrow, by our tests, and can be under half the real one."]}, "run_times": {"this_property": ["Our DFT code, r²SCAN+rVV10 single point with Bader charges (56 atoms, 24 k-points): 1.9 min on 16 vCPUs (Intel Xeon)."]}}